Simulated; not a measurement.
{"formula": "CaYCo", "space_group": "C2/m", "property": "relaxed structure and formation energy", "method": {"name": "r²SCAN", "program": "dft", "known_error": "On magnetic metals in our tests, it missed measured formation enthalpies by 0.08 eV per atom and volumes by 2% on average. Its competing phases and elements may have used any of our builds. Put on one zero, their energies agreed within 0.13 meV per atom in nine of ten, but about one magnetic run in fifty ended in another state."}, "notes": ["A learned potential took the relaxation's first steps, and DFT finished it. No distortion of lower symmetry was looked for, except any that an order of spins or orbitals brings, so the crystal may be unstable against one.", "The hull is built from a list of measured and predicted phases of these elements, in the same method. Most of those were relaxed by a learned potential and then loosely by DFT, which in a few left the potential's cell as it was.", "In our tests the cohesive energies of 22 transition metals missed by 0.4 eV per atom on average, and a compound carries its elements' errors in proportion.", "The states at the Fermi level are averaged over about 0.1 eV.", "Our list of phases has no other structure of this formula, so none was compared.", "r²SCAN puts the magnetic metals Cr, Fe and Co too low in energy beside many of their compounds, so one that has been made can seem unstable, most of all where that element is among its competing phases. In our tests, the formation energies of CoSb, Co₂P, Zr₂Co, HfCo₂, FeGe, FeSi and Cr₃Si lay about 0.1 to 0.2 eV per atom above measured ones, but those of Pt's alloys with Cr or Fe (CrPt₃, FePt, FePt₃ and Fe₃Pt) lay about as far below.", "r²SCAN can give a metal moments that are too large, or that the real one lacks, and can choose the wrong order."], "values": {"formation_energy_eV_per_atom": 0.021, "energy_above_hull_meV_per_atom": 99, "cohesive_energy_eV_per_atom": 3.62, "band_gap_eV": 0.0, "states_at_fermi_level_per_eV_per_atom": 0.62, "unenhanced_sommerfeld_coefficient_mJ_per_K2_per_mol_of_atoms": 1.46, "density_g_per_cm3": 3.8, "volume_Å3_per_atom": 27.38, "magnetic_order": "antiferromagnetic", "kind_of_order_is_decided_in_this_method": true, "net_moment_μB_per_formula_unit": 0.0, "dimensions_of_bonding": 3, "is_polar": false, "nearest_neighbours_Å": {"Co–Co": 2.27, "Y–Co": 2.88, "Ca–Co": 2.91}, "neighbours": {"Ca": "3 Co (1 at 2.91 and 2 at 3.07 Å), 4 Y (2 at 3.63 and 2 at 3.64 Å) and 2 Ca at 3.74 and 3.76 Å", "Y": "4 Co (2 at 2.88, 1 at 2.94 and 1 at 3.12 Å), 2 Y at 3.46 Å and 4 Ca (2 at 3.63 and 2 at 3.64 Å)", "Co": "2 Co at 2.27 Å (119° apart), 4 Y (2 at 2.88, 1 at 2.94 and 1 at 3.12 Å) and 3 Ca (1 at 2.91 and 2 at 3.07 Å)"}, "lowest_mixture_of_other_formulas": [{"formula": "YCo", "space_group": "R-3m", "share_of_atoms": 0.667, "formation_energy_eV_per_atom": -0.116, "structure_is_from": "the Materials Project"}, {"formula": "Ca", "share_of_atoms": 0.333}], "energy_above_that_mixture_meV_per_atom": 99}, "structure": {"cell": {"a": 15.303, "b": 3.9, "c": 5.614, "beta": 101.26}, "sites": [["Ca", "4i", 0.0829, 0, 0.2931], ["Y", "4i", 0.3347, 0, 0.1619], ["Co", "4i", 0.2589, 0, 0.605]], "relaxed_in": "r²SCAN", "before_relaxation": {"source": "a calculated one from the Alexandria database", "space_group": "C2/m", "cell": {"a": 14.783, "b": 3.844, "c": 5.716, "beta": 100.08}, "sites": [["Ca", "4i", 0.0854, 0, 0.2924], ["Y", "4i", 0.3326, 0, 0.1689], ["Co", "4i", 0.2593, 0, 0.6244]]}}, "notes_on_the_results": {"notes": ["The formation energy is relative to fcc Ca, hcp Y (ferromagnetic in r²SCAN, unlike the real metal; the moments lower that metal by about 40 meV per Y atom) and ferromagnetic fcc Co (lower in r²SCAN than its usual form)."]}, "run_times": {"relaxation_and_ground_state": ["The learned potential PET-OMat, first guess at the structure, which DFT may not use (6 atoms): 6 s on 4 vCPUs (AMD EPYC).", "r²SCAN single point, 7 runs (6 atoms): from 16 s (200 k-points, light settings) to 69 s (240 k-points, spin-polarised, light settings) on 4 vCPUs (Intel Xeon), summing to 3.8 min.", "r²SCAN single point, 13 runs (spin-polarised): from 12 s (12 atoms, 120 k-points, light settings) to 2.2 min (24 atoms, 60 k-points, light settings) on 16 vCPUs (Intel Xeon), summing to 7.8 min.", "r²SCAN relaxation, 2 runs (spin-polarised): 33 s (6 atoms, 240 k-points, 7 steps) and 47 s (12 atoms, 144 k-points, 6 steps) on 16 vCPUs (Intel Xeon).", "r²SCAN single point (6 atoms, 200 k-points, spin-polarised, light settings): 1.9 min on 4 vCPUs (Intel Xeon).", "r²SCAN single point (12 atoms, 100 k-points, spin-polarised, light settings): 57 s on 16 vCPUs (Intel Xeon).", "r²SCAN single point with band energies (12 atoms, 324 k-points, bands at 232 k-points, spin-polarised): 50 s on 16 vCPUs (Intel Xeon).", "Together these used 3.3 vCPU-hours."]}}